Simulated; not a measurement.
{"formula": "Cs3Tl2Cl9", "space_group": "R-3c", "property": "surface energy and band edges", "of": {"face": "(1 1 -2 0)", "termination": "2 Cl, with 2 Cs at 0.09 Å beneath it as cut"}, "method": {"name": "r²SCAN+rVV10 on a slab, with HSE06 for the band edges that are marked so", "program": "dft", "known_error": "In our tests on ten faces, ionisation energies were on average 0.4 eV off in HSE06 and 0.8 in r²SCAN, and up to 1.1 and 1.7 too low (MgO), and seven faces' affinities 0.3 and 0.4 eV off on average, and up to 0.9 and 1.2; the surface energy is untested."}, "notes": ["The cut breaks 18.0 Cs–Cl (3.61 to 3.74 Å) bonds per nm², for the two new faces together.", "The slab is bare and stoichiometric. A learned potential (PET-OMat) chose its cut and starting positions, from which r²SCAN+rVV10 relaxed it, with its middle held. A reconstruction may have been missed.", "The remaining notes are on the crystal's structure and ground state.", "The gap of a halide in r²SCAN+rVV10 is typically 25 to 35% too narrow, by our tests."], "values": {"surface_energy_J_per_m2": 0.21, "ionisation_energy_eV": 6.72, "electron_affinity_eV": 4.14, "ionisation_energy_hse06_eV": 7.25, "electron_affinity_hse06_eV": 3.87, "gap_at_face_eV": 2.57, "tensile_surface_stress_averaged_over_directions_N_per_m": 0.0, "outer_atoms_move_out_from_slab_middle_A": {"Cl": -0.01}}, "structure": {"cell": {"a": 12.75, "c": 18.102}, "sites": [["Cs", "18e", 0.3384, 0, 0.25], ["Tl", "12c", 0, 0, 0.1474], ["Cl", "18e", 0.8422, 0, 0.25], ["Cl", "36f", 0.0036, 0.1783, 0.4134]], "relaxed_in": "r²SCAN+rVV10", "starting_structure": "a measured one from the Crystallography Open Database", "slab": {"atoms": 84, "thickness_A": 19.1, "surface_cell": {"a": 9.52, "b": 14.14, "gamma": 82.0}}}, "ground_state": {"method": "r²SCAN+rVV10", "program": "dft", "energy_above_hull_meV_per_atom": 0, "magnetic_order": "none"}, "notes_on_the_results": {"notes": ["The values leave out spin–orbit coupling, which takes the crystal's gap from 2.57 to 2.58 eV, and can move both band edges."]}, "run_times": {"this_property": ["The learned potential PET-OMat, first guess at the structure, which DFT may not use (28 atoms): 10 s on 4 vCPUs (AMD EPYC).", "The learned potential PET-OMat, screening and relaxations of candidate slabs, 3 runs (at most 128 atoms): from 96 s (1 face) to 9.4 min (13 faces) on 16 vCPUs, summing to 13 min.", "r²SCAN+rVV10 relaxation in a fixed cell, 8 runs (4 k-points, cell with vacuum): from 46 s (56 atoms, 5 steps) to 2.1 min (56 atoms, 9 steps) on 16 vCPUs (Intel Xeon), summing to 11 min.", "r²SCAN+rVV10 single point, 13 runs: from 13 s (28 atoms, 3×3×3 k-mesh) to 2.5 min (84 atoms, 6 k-points, cell with vacuum) on 16 vCPUs, summing to 11 min.", "r²SCAN+rVV10 single point, 2 runs (28 atoms, 24 k-points): 42 s each on 4 vCPUs (Intel Xeon).", "r²SCAN+rVV10 single point with band energies, 5 runs: from 10 s (28 atoms, 3×3×3 k-mesh, bands at 1 k-point) to 3.5 min (84 atoms, 6 k-points, bands at 14 k-points, cell with vacuum) on 16 vCPUs, summing to 8.2 min.", "HSE06 single point with band energies (28 atoms, 3×3×3 k-mesh, bands at 2 k-points): 59 s on 32 vCPUs (Intel Xeon).", "HSE06 single point, 4 runs (56 atoms, cell with vacuum): from 2.0 min (2 k-points) to 3.4 min (4 k-points) on 16 vCPUs (Intel Xeon), summing to 11 min.", "Together these used 15 vCPU-hours.", "These runs were for 4 cuts of its faces together."]}}